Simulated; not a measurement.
{"formula": "C13H10ClNO2", "space_group": "P-1", "property": "Bader charges", "method": {"name": "r²SCAN+rVV10, with Bader's analysis of the density", "program": "our DFT code", "known_error": "In our tests on over 100 crystals, our DFT code's and VASP's mean charges of an element differed by 0.01 e in the median, and by about 0.3 e at most, in perchlorates, where our DFT code's match a calculation with all the electrons."}, "notes": ["Sites are numbered by element in the order of the structure's list, and are given only where an element's atoms differ by 0.05 e or more.", "A Bader charge is not an oxidation state: in a salt it's usually smaller, and in an alloy it also counts how the atoms share the space.", "Our own script averages the atoms' charges, and gives any maximum of the density on a bond between two like atoms of a non-metal or metalloid to those atoms.", "The remaining notes are on the crystal's structure and ground state.", "In a crystal of molecules, the gap in r²SCAN+rVV10 was typically 35 to 45% narrower than by G₀W₀ in our tests."], "values": {"mean_charges_e": {"C": 0.19, "H": 0.17, "O": -1.25, "N": -1.34, "Cl": -0.26}, "charges_of_unlike_sites_e": {"C1": -0.03, "C2": 0.02, "C3": 0.0, "C4": 0.48, "C5": 0.43, "C6": 0.04, "C7": -0.01, "C8": -0.02, "C9": -0.02, "C10": 1.58, "C11": 0.02, "C12": -0.03, "C13": -0.02, "H1": 0.49, "H2": 0.08, "H3": 0.08, "H4": 0.05, "H5": 0.05, "H6": 0.08, "H7": 0.06, "H8": 0.05, "H9": 0.06, "H10": 0.66}, "mean_basin_volumes_Å3": {"C": 9.9, "H": 5.5, "O": 17.2, "N": 14.0, "Cl": 30.4}}, "structure": {"cell": {"a": 3.717, "b": 11.068, "c": 13.181, "alpha": 91.54, "beta": 90.27, "gamma": 98.1}, "sites": [["C", "2i", 0.0139, 0.0128, 0.2115], ["C", "2i", 0.0434, 0.4779, 0.7947], ["C", "2i", 0.0595, 0.9198, 0.2787], ["C", "2i", 0.0734, 0.2038, 0.7493], ["C", "2i", 0.1099, 0.4215, 0.7018], ["C", "2i", 0.1172, 0.6039, 0.8046], ["C", "2i", 0.1598, 0.0119, 0.8807], ["C", "2i", 0.2391, 0.4938, 0.6207], ["C", "2i", 0.2529, 0.2266, 0.8436], ["C", "2i", 0.2459, 0.9534, 0.3749], ["C", "2i", 0.2549, 0.6767, 0.7258], ["C", "2i", 0.2943, 0.1328, 0.9073], ["C", "2i", 0.3108, 0.6196, 0.6331], ["H", "2i", 0.0561, 0.7343, 0.3859], ["H", "2i", 0.0709, 0.5745, 0.1423], ["H", "2i", 0.12, 0.1058, 0.2339], ["H", "2i", 0.191, 0.9388, 0.9312], ["H", "2i", 0.2833, 0.4497, 0.5483], ["H", "2i", 0.3151, 0.7748, 0.7358], ["H", "2i", 0.3667, 0.3189, 0.8655], ["H", "2i", 0.4162, 0.6752, 0.5704], ["H", "2i", 0.4358, 0.1546, 0.979], ["H", "2i", 0.4994, 0.0852, 0.4559], ["O", "2i", 0.2867, 0.8784, 0.4417], ["O", "2i", 0.3708, 0.0702, 0.3881], ["N", "2i", 0.0338, 0.2956, 0.6845], ["Cl", "2i", 0.0213, 0.6722, 0.92]], "relaxed_in": "r²SCAN+rVV10", "starting_structure": "a measured one from the Crystallography Open Database"}, "ground_state": {"method": "r²SCAN+rVV10", "program": "our DFT code", "energy_above_hull_meV_per_atom": 232, "magnetic_order": "none"}, "run_times": {"this_property": ["Our DFT code, r²SCAN+rVV10 single point with Bader charges (54 atoms, 80 k-points): 38 s on 16 vCPUs (AMD EPYC)."]}}